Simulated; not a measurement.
{"material": "amorphous In₇₅Ga₂₅ oxide", "nominal_atomic_percent": {"Ga": 10.0, "In": 30.0, "O": 60.0}, "how_its_cells_were_made": "The learned potential PET-MAD-S 1.6 cooled 6 melts of about 100 atoms (starting temperature 3300 to 3700 K) at 73 to 240 K/ps, with its pressure corrected to DFT's, to 45% of their starting temperature, and then to 300 K in a few ps. VASP, in r²SCAN+rVV10 without spin, then relaxed each glass's atoms and volume at 0 K. Springs kept the hot anions from pairing. So fast a quench leaves more disorder than a real glass has, and the composition may really crystallise or unmix.", "cells": 6, "density": {"method": "The volume that VASP's r²SCAN+rVV10 gave after the learned potential's quench.", "known_error": "It was 4% from the measured density (root mean square) in 45 oxide glasses and dense films.", "g_per_cm3": 6.51}, "thermal_conductivity": {"method": "Calculated by the harmonic theory of Allen and Feldman, in r²SCAN+rVV10 without spin, by our plane-wave PAW DFT code. That relaxed each cell's atoms again at its volume, to 0.003 eV/Å, and found its force constants by perturbation theory, at 500 eV and Γ. They were interpolated to 4×4×4 wavevectors, with the long-ranged forces of the Born charges. A mode's diffusivity sums its couplings to the others by the heat flux, and we gave that sum's delta function a Gaussian's standard deviation of 0.96 to 1 meV, which is four spacings of the lower half of the modes. The modes have Bose–Einstein statistics, and the structure is frozen at every temperature. Anharmonicity, the long free paths of sound waves, any electrons' heat and a film's interfaces are left out.", "known_error": "It usually reads low, and it failed its check on films. For about 55 bulk oxide glasses at room temperature, it gave a median 0.8 of the measured value, and 0.65 to 1.1 for eight in ten. About a quarter of those were measured as diffusivities, which we multiplied by our own heat capacities. For 19 oxide and nitride films the median was 0.8 too, but that range was 0.5 to 1.6, and it predicted the changes between one laboratory's films no better than assuming none. In–Zn and In–Ga–Zn oxides read 0.45 to 0.75, and no oxide of Hf or Zr could be checked. Other temperatures are nearly unchecked, and the cold values can be much lower still, as Si₃N₄'s was at 100 K.", "numerical_tests": "In tests on three to fourteen oxide cells each, other k-points, a higher cutoff or HSE06 moved the value at 300 K by under 2%. Twice the atoms moved Al₂O₃'s by 2%, and SiO₂'s by −1 ± 8%. VASP's force constants, with our own sum, agreed within 3% in two cells.", "cautions": ["Some of these results are doubtful; see the notes after them."], "at_300_k_w_per_m_k": 0.794, "its_standard_error_over_the_cells": 0.01, "by_cell_at_300_k_w_per_m_k": {"1": 0.788, "2": 0.783, "3": 0.74, "4": 0.794, "5": 0.85, "6": 0.808}, "thermal_diffusivity_at_300_k_mm2_per_s": 0.318, "by_temperature_w_per_m_k": {"100 K": 0.451, "150 K": 0.59, "200 K": 0.685, "250 K": 0.75, "300 K": 0.794, "400 K": 0.848, "500 K": 0.876, "600 K": 0.893}, "notes_on_the_results": {"cautions": ["In cell 5, the Bragg reflections are near or over our limit for a glass, so there may be some crystalline order."]}}, "minimum_thermal_conductivity": {"method": "Cahill and Pohl's formula, for comparison, with the speeds of sound from Voigt's averages of VASP's r²SCAN+rVV10 elastic constants. For those a learned potential proposed how the ions follow a strain.", "known_error": "For about 75 oxides and nitrides, the value at 300 K was a median 1.0 times the measured one, and 0.7 to 1.6 for eight in ten. Such cells' Young's moduli average about a fifth under the measured ones, so the speeds are probably a tenth low.", "longitudinal_and_transverse_speeds_km_per_s": [4.76, 2.44], "at_300_k_w_per_m_k": 0.88, "at_high_temperature_w_per_m_k": 0.97}, "thermodynamics": {"method": "Our harmonic sums over the same r²SCAN+rVV10 modes of our DFT code, at constant volume.", "known_error": "They weren't checked against measurements. They leave out anharmonicity, expansion, the glass transition and the configurational entropy.", "heat_capacity_j_per_g_k": {"100 K": 0.173, "150 K": 0.25, "200 K": 0.309, "250 K": 0.352, "300 K": 0.383, "400 K": 0.422, "500 K": 0.443, "600 K": 0.456}, "vibrational_entropy_at_300_k_j_per_k_and_mole_of_atoms": 21.9, "zero_point_energy_mev_per_atom": 62.3}, "vibrations": {"method": "Our sums over the same harmonic r²SCAN+rVV10 modes and Allen–Feldman diffusivities of our DFT code, with the cells pooled. A participation ratio is 1 where all atoms share a mode's energy equally.", "known_error": "They weren't checked against measurements. In four cells of various glasses, VASP's wavenumbers agreed within about 5 cm⁻¹ (root mean square). So small a cell describes the lowest band poorly, and overstates a localised mode's participation ratio.", "columns": ["per cent of the modes", "their mean diffusivity in mm²/s", "per cent of the conductivity at 300 K", "their mean participation ratio at Γ", "per cent of the infrared intensity at Γ, by the Born charges of every cell"], "by_wavenumber_per_cm": {"0 to 50": [2.1, 0.783, 6.5, 0.19, 0.4], "50 to 100": [9.3, 0.479, 17.7, 0.28, 1.4], "100 to 150": [12.0, 0.418, 19.4, 0.32, 2.5], "150 to 200": [10.0, 0.377, 14.2, 0.37, 5.0], "200 to 250": [8.9, 0.272, 8.8, 0.38, 5.8], "250 to 300": [7.4, 0.214, 5.5, 0.35, 8.5], "300 to 350": [6.4, 0.222, 4.7, 0.28, 8.8], "350 to 400": [6.5, 0.241, 4.8, 0.26, 14.5], "400 to 450": [6.1, 0.265, 4.6, 0.25, 15.4], "450 to 500": [6.5, 0.26, 4.4, 0.27, 12.0], "500 to 550": [6.3, 0.234, 3.6, 0.25, 9.4], "550 to 600": [5.9, 0.221, 2.9, 0.23, 6.4], "600 to 650": [5.2, 0.164, 1.7, 0.18, 3.8], "650 to 700": [4.4, 0.111, 0.9, 0.12, 3.4], "700 to 750": [2.3, 0.066, 0.2, 0.07, 1.7], "750 to 800": [0.9, 0.018, 0.0, 0.02, 0.8], "800 to 850": [0.1, 0.005, 0.0, 0.02, 0.1]}}, "dielectric_response": {"method": "Perturbation theory in r²SCAN+rVV10 by our DFT code, on a shifted 2×2×2 mesh, with the ions' part from the harmonic modes at Γ. One soft mode can dominate that part in a cell, so these are medians over every cell.", "known_error": "These weren't themselves checked against measurements. In 356 oxide cells both constants were a median 2% above those of a method in VASP, whose static constant erred by about 25% against measured oxides. That one was 1.6 to 1.8 times too high for five of nine films with much La or Zr, and only 0.4 to 0.6 of the four highest measured constants, those of Nb₂O₅, SrTa₂O₆, LaLuO₃ and a bismuth borate.", "electronic_dielectric_constant": 4.34, "static_dielectric_constant": 16.4, "mean_born_charges_e": {"Ga": 2.95, "In": 3.26, "O": -2.12}}, "notes_on_the_results": {"remarks": ["1 of the 6 melts showed Bragg peaks at first, and ended amorphous only when cooled again, faster."]}, "run_times": ["r²SCAN+rVV10 relaxation, perturbation theory with a field and Allen–Feldman sums in our DFT code, 6 runs (100 atoms): 643 to 726 s each on 16 vCPUs (AMD EPYC)."]}